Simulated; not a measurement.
{"formula": "GaAl3N4", "space_group": "Pmn2_1", "property": "point defect", "of": {"defect": "interstitial H"}, "method": {"name": "r²SCAN supercell at one k-point, searched from several starting structures in PBEsol, corrected for its size, and set against HSE06's band edges", "program": "VASP 6.6.1, with our DFT code for the band edges and the permittivity, and pydefect 0.10.1 for the correction", "known_error": "Hydrogen's levels were 0.07 eV from measured ones on average in eight semiconductors, though in wide gaps it came out deep where a shallow state is also seen; formation energies were 0.5 eV off for Schottky and Frenkel pairs, nearly all in halides, and a like calculation of neutral oxygen vacancies was 0.8 eV off."}, "notes": ["Charges from +1 to −1 were calculated, in a supercell of 64 atoms whose images lie 9.7 Å apart. There, at one mean-value k-point, away from Γ, VASP relaxed eleven defect structures with PBEsol, and then, with r²SCAN, the best at each charge that the defect held. A relaxation stops, often at its first step in the second functional, once it is predicted to gain under 4 meV more in the first or 8 meV in the second, and that gain is counted. One that runs out of steps may have up to 50 meV left. The size correction (after Kumagai and Oba) uses a static permittivity of 8.1 to 9.4 by axis.", "Only its likeliest places were calculated, so a lower one may have been missed. Only the nearest neighbours are listed, so longer bonds may be left out. HSE06 often makes so wide a gap too narrow, by a few tenths of an eV or, in the widest, by over 2 eV, so levels may lie further from one edge or both than is given, and one just inside the true gap may be missed. The edges' error also passes into the formation energies of charged states, and of those with a shallow or localised carrier.", "The remaining notes are on the crystal's structure and ground state.", "The gap in r²SCAN is typically 20 to 30% too narrow, by our tests."], "values": {"host_band_gap_eV": 4.96, "stable_charges": [1, -1], "transition_levels": [{"charges": "+1/-1", "above_valence_band_eV": 3.14, "below_conduction_band_eV": 1.83}], "formation_energy_with_fermi_level_at_valence_band_top_eV": {"+1": -0.12, "0": 3.67, "-1": 6.15}, "formation_energy_with_fermi_level_in_mid_gap_eV": 2.36, "growth_for_these_energies": {"favours_the_defect": "most", "chemical_potentials_from_elements_at_0_K_eV": {"H": -0.71}, "in_equilibrium_with": ["H₂ gas at 1000 K and 1 bar"]}}, "structure": {"cell": {"a": 6.248, "b": 5.41, "c": 5.039}, "sites": [["Ga", "2a", 0, 0.1661, 0], ["Al", "2a", 0, 0.8314, 0.4996], ["Al", "4b", 0.2499, 0.3339, 0.4995], ["N", "2a", 0, 0.1651, 0.3899], ["N", "2a", 0, 0.8248, 0.876], ["N", "4b", 0.2444, 0.6631, 0.3758]], "relaxed_in": "r²SCAN", "starting_structure": "a calculated one from the Alexandria database"}, "ground_state": {"method": "r²SCAN", "program": "our DFT code", "energy_above_hull_meV_per_atom": 2, "magnetic_order": "none"}, "notes_on_the_results": {"notes": ["Aligned by the mean electrostatic potential, HSE06's valence-band top lies 0.64 eV below r²SCAN's, and its conduction-band bottom 0.12 eV above r²SCAN's, whose gap is 4.20 eV with the supercell's settings. Unless it is said below, a deep level stays put while those edges move, so its depth changes by that edge's shift.", "The level (+1/−1) takes more than one electron at once (negative U), and there the charge 0 lies 0.66 eV higher.", "At a charge of +1, it has 1 N at 1.04 Å. At a charge of −1, it has 2 Al at 1.74 Å and 1 Ga at 1.81 Å.", "H₂ is taken as no richer than at 1000 K and 1 bar, and all else is at 0 K. With the Fermi level less than 0.12 eV above the valence-band top its energy is below zero, so it would form until it had pushed the Fermi level back."]}, "run_times": {"this_property": ["Our DFT code, r²SCAN single point (16 atoms, 54 k-points): 5 s on 4 vCPUs (AMD EPYC).", "Our DFT code, HSE06 single point (16 atoms, 36 k-points): 19 s on 16 vCPUs (AMD EPYC).", "Our DFT code, r²SCAN single point with band energies (16 atoms, 108 k-points, bands at 4 k-points): 7 s on 4 vCPUs (AMD EPYC).", "Our DFT code, r²SCAN DFPT Γ-point phonons, permittivity and Born charges with their ground state (16 atoms, 54 k-points, further k-points of its own for the field's response): 25 s on 16 vCPUs (AMD EPYC).", "pydefect, finite-size charge corrections, 11 runs: 2 to 3 s each on 4 vCPUs (AMD EPYC), summing to 31 s.", "Its runs, timed or not, include those on the perfect crystal, and any on an element, but not those behind its hull of competing phases."]}}